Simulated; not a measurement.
{"formula": "CsLiCuBr4", "space_group": "P-1", "property": "band gap", "method": {"name": "HSE06, without phonons or spin–orbit coupling", "program": "dft", "known_error": "In our tests on 44 magnetic insulators of 3d metals, HSE06 missed the measured gap, mostly an edge of absorption, by 0.7 eV on average, and was usually too wide."}, "notes": ["Whether the gap is direct is judged in the zone of the magnetic cell, which is twice as large as the crystal's primitive cell and folds its bands.", "The remaining notes are on the crystal's structure and ground state.", "r²SCAN+rVV10 can choose the wrong magnetic order, or give one to a crystal that really has none."], "values": {"band_gap_eV": 2.07, "gap_type": "indirect", "least_direct_gap_eV": 2.1, "sizes_of_the_largest_moments_within_atomic_spheres_μB": {"Cu": 0.58}}, "structure": {"cell": {"a": 6.551, "b": 7.549, "c": 9.214, "alpha": 105.27, "beta": 106.14, "gamma": 94.51}, "sites": [["Cs", "2i", 0.2149, 0.1836, 0.3749], ["Li", "2i", 0.1728, 0.3663, 0.8552], ["Cu", "2i", 0.3548, 0.6911, 0.2012], ["Br", "2i", 0.0726, 0.7597, 0.0103], ["Br", "2i", 0.1664, 0.6736, 0.389], ["Br", "2i", 0.3571, 0.0765, 0.7705], ["Br", "2i", 0.454, 0.5596, 0.7889]], "relaxed_in": "r²SCAN+rVV10", "starting_structure": "a calculated one from the Alexandria database"}, "ground_state": {"method": "r²SCAN+rVV10", "program": "dft", "energy_above_hull_meV_per_atom": 46, "band_gap_eV": 0.77, "magnetic_order": "antiferromagnetic"}, "notes_on_the_results": {"notes": ["The remaining notes are on the crystal's structure and ground state.", "The crystal's relaxation began in space group P2_1/m with 14 atoms in the primitive cell, and didn't keep that symmetry."]}, "run_times": {"this_property": ["HSE06 single point with band energies (28 atoms, 12 k-points, bands at 8 k-points, spin-polarised): 7.7 min on 32 vCPUs (Intel Xeon).", "PBEsol+U single point (28 atoms, 8 k-points, spin-polarised): 25 s on 4 vCPUs (Intel Xeon).", "PBEsol+U single point (28 atoms, 8 k-points, spin-polarised): 9 s on 16 vCPUs (Intel Xeon).", "PBEsol+U search for the lowest filling of the orbitals (28 atoms, 8 k-points, spin-polarised, light settings): 3.1 min on 4 vCPUs (Intel Xeon).", "HSE06 single point with band energies (28 atoms, 12 k-points, bands at 8 k-points, spin-polarised): 19 min on 32 vCPUs (Intel Xeon).", "Together these used 15 vCPU-hours."]}}